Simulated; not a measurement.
{"formula": "MgZnSe2", "space_group": "I-42d", "property": "core-level shift in X-ray photoemission", "of": {"line": "Zn 2p", "reference": "zinc, in space group 194"}, "method": {"name": "r²SCAN without spin–orbit coupling, with a core electron taken out of one atom in a supercell of 64 atoms, and the valence electrons relaxed (ΔSCF). Our own script subtracts the reference crystal's result", "program": "VASP 6.6.1, with our DFT code and pydefect 0.10.1 for a charged supercell's images", "known_error": "In our tests on 31 lines of mostly covalent crystals with a gap and no oxygen or halogen, it missed the measured shifts by 0.3 eV on average, usually too high, and by about 0.9 in diamond, AlN and ZnS, while in ionic oxides most shifts were about 1 eV too high."}, "notes": ["The hole leaves the supercell charged. The screening part includes a correction of +0.35 eV for its periodic images, with the electrons' permittivity of 5.2 that our DFT code gives in r²SCAN.", "Counted from the valence band's top, as the known error's measurements of such crystals are too, a shift tells as much of that top as of the atom's charge. Counted from the Fermi level, as most spectra are, the line would lie higher by up to that top's real distance from the conduction band. The top is r²SCAN's, whose error differs between kinds of state, so a small shift between two crystals with unlike tops may be the functional's.", "A positive shift is a higher binding energy than the reference's. The initial-state part is from the level's depth in the ground state, and the screening part is positive where the hole is screened less well than in the reference. Satellites, vibrations and surfaces are left out.", "The level's depth is from the crystal's own cell, and the screening part from two runs of the supercell with the same settings, with the hole and without. There the hole's atom is a species of its own, and the others may have softer PAW files.", "The reference was calculated at its measured structure.", "The remaining notes are on the crystal's structure and ground state.", "The gap in r²SCAN+rVV10 is typically 20 to 30% too narrow, by our tests."], "structure": {"cell": {"a": 5.8, "c": 11.514}, "sites": [["Mg", "4a", 0, 0, 0], ["Zn", "4b", 0, 0, 0.5], ["Se", "8d", 0.2657, 0.25, 0.125]], "relaxed_in": "r²SCAN+rVV10", "starting_structure": "a calculated one from the Alexandria database"}, "values": {"binding_energy_from_the_valence_band_top_eV": 1020.9, "binding_energy_shift_eV": -0.9, "initial_state_part_eV": -2.17, "screening_part_eV": 1.27, "counted_from": "the valence band's top", "reference_counted_from": "the Fermi level"}, "ground_state": {"method": "r²SCAN+rVV10", "program": "our DFT code", "energy_above_hull_meV_per_atom": 25, "magnetic_order": "none"}, "run_times": {"this_property": ["Our DFT code, r²SCAN DFPT permittivity and Born charges with their ground state (8 atoms, 5×5×5 k-mesh, further k-points of its own for the field's response): 21 s on 16 vCPUs (AMD EPYC).", "pydefect, image-charge correction: 3 s on 4 vCPUs (AMD EPYC).", "Its runs, timed or not, include those on its reference."]}}